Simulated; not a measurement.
{"formula": "Fe(PO4)F", "space_group": "C2/c", "property": "magnetic moments under pressure", "method": {"name": "r²SCAN+U (U = 2.5 eV on Fe), from cells of slightly less and more volume with the shape and atoms relaxed, at 0 K", "program": "dft", "known_error": "In our tests of r²SCAN on three strongly magnetic metals, the net moment's fall with pressure was within 12% of the measured one in two of them, but three times too small in YFe₂, and in 29 crystals whose d ln m/d ln V was 1 or more, another meta-GGA found no magnetic order in half, and typically differed by a factor of two in the rest."}, "notes": ["The remaining notes are on the crystal's structure and ground state.", "r²SCAN+U can choose the wrong magnetic order, or give one to a crystal that really has none."], "caution": "The crystal's structure or ground state is in some doubt; see the notes after the results.", "structure": {"cell": {"a": 7.258, "b": 7.396, "c": 7.199, "beta": 118.28}, "sites": [["Fe", "4c", 0.25, 0.25, 0], ["P", "4e", 0, 0.1111, 0.25], ["O", "8f", 0.0935, 0.2473, 0.1555], ["O", "8f", 0.1721, 0.0018, 0.9214], ["F", "4e", 0, 0.6687, 0.25]], "relaxed_in": "r²SCAN+U (U = 2.5 eV on Fe)", "starting_structure": "a calculated one from the Alexandria database"}, "values": {"log_moment_slope_with_log_volume": 1.11, "hydrostatic_bulk_modulus_GPa": 14.9}, "ground_state": {"method": "r²SCAN+U", "program": "dft", "energy_above_hull_meV_per_atom": 144, "magnetic_order": "antiferromagnetic"}, "notes_on_the_results": {"notes": ["With 2% less and more volume (steps of 0.02 in ln V), and the shape and atoms relaxed, in the same magnetic order, the pressure changes by +0.27 and −0.33 GPa, which is a bulk modulus of 14.9 GPa. Each 1% of volume changes a by −0.01%, b by 0.88% and c by 0.17%, and the angles too.", "The integral of the spin density's size, which is 0.70 μB per atom, changes by −2.47% when squeezed and by +1.96% when stretched, so d ln m/d ln V is 1.11.", "The remaining notes are on the crystal's structure and ground state.", "In its magnetic order, a distortion shifts atoms by up to 0.03 Å, which is averaged out in the structure that is given.", "The crystal comes out as a metal with its U, which suits insulators: a U favours moments, and an order of charges or orbitals that would open a gap can be missed."]}, "run_times": {"this_property": ["r²SCAN+U relaxation in a fixed cell, 11 runs (28 atoms, 280 k-points, spin-polarised): from 91 s (4 steps) to 3.3 min (5 steps) on 16 vCPUs (AMD EPYC), summing to 26 min."]}}